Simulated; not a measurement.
{"formula": "BaMgO2", "space_group": "Cmcm", "property": "point defect", "of": {"defect": "Ba vacancy"}, "method": {"name": "r²SCAN supercell at one k-point, searched from several starting structures in PBEsol, corrected for its size, and set against HSE06's band edges", "program": "VASP 6.6.1, with our DFT code for the band edges and the permittivity, and pydefect 0.10.1 for the correction", "known_error": "This sort of defect wasn't checked systematically, but donors' levels deeper than 0.1 eV were 0.4 eV from measured ones on average, and anion vacancies' 0.6 eV, and localised holes were up to 0.8 eV too deep; formation energies were 0.5 eV off for Schottky and Frenkel pairs, nearly all in halides, and a like calculation of neutral oxygen vacancies was 0.8 eV off."}, "notes": ["Charges from +2 to −2 were calculated, in a supercell of 48 atoms whose images lie 10.0 Å apart. There, at one mean-value k-point, away from Γ, VASP relaxed 27 defect structures with PBEsol, and then, with r²SCAN, the best at each charge that the defect held. A relaxation stops, often at its first step in the second functional, once it is predicted to gain under 4 meV more in the first or 8 meV in the second, and that gain is counted. One that runs out of steps may have up to 50 meV left. The size correction (after Kumagai and Oba) uses a static permittivity of 13 to 21 by axis.", "At a charge of 0 or above, the vacancy's holes can bond the anions around it in many ways. So further starting structures brought those anions together, or moved one towards the empty site. The most promising new structures, if any, were also relaxed in r²SCAN, and count where it finds them clearly lower. A still lower one isn't ruled out.", "The remaining notes are on the crystal's structure and ground state.", "The gap in r²SCAN is typically 20 to 30% too narrow, by our tests."], "caution": "Some of these results are doubtful; see the notes after them.", "structure": {"cell": {"a": 3.484, "b": 12.075, "c": 5.985}, "sites": [["Ba", "4c", 0, 0.3717, 0.25], ["Mg", "4c", 0, 0.1039, 0.25], ["O", "4a", 0, 0, 0], ["O", "4c", 0, 0.6887, 0.25]], "relaxed_in": "r²SCAN", "starting_structure": "a calculated one from the Open Quantum Materials Database"}, "values": {"host_band_gap_eV": 4.68, "stable_charges": [0, -1, -2], "further_charges_may_be_stable": true, "transition_levels": [{"charges": "0/-1", "above_valence_band_eV": null, "below_conduction_band_eV": null}, {"charges": "-1/-2", "above_valence_band_eV": 1.22, "below_conduction_band_eV": 3.47, "kind": "hole localised at the defect"}], "formation_energy_with_fermi_level_at_valence_band_top_eV": {"+2": 4.62, "0": 4.2, "-1": 4.27, "-2": 5.48}, "formation_energy_with_fermi_level_in_mid_gap_eV": 0.8, "growth_for_these_energies": {"favours_the_defect": "most", "chemical_potentials_from_elements_at_0_K_eV": {"Ba": -4.42}, "in_equilibrium_with": ["the phases into which the crystal would decompose, in its place", "O₂ gas at 1000 K and 1 bar", "solid BaO from the Materials Project"]}, "opposite_growth": {"chemical_potentials_from_elements_at_0_K_eV": {"Ba": -0.06}, "in_equilibrium_with": ["the phases into which the crystal would decompose, in its place", "solid BaO from the Materials Project", "solid Ba₂O from our own calculations"], "adds_to_formation_energy_eV": 4.36}, "unpaired_electrons": {"0": 0, "-1": 1, "-2": 0}, "capture_of_a_carrier": {"charge_before": -1, "captures": "electron", "zero_phonon_line_eV": 3.47, "relaxation_energy_eV": 0.89, "mean_phonon_energy_meV": 48, "huang_rhys_factor": 18.4, "classical_barrier_to_nonradiative_capture_eV": 1.88, "emission_peak_if_radiative_eV": 2.58, "emission_width_at_300_K_eV": 0.57}}, "ground_state": {"method": "r²SCAN", "program": "our DFT code", "energy_above_hull_meV_per_atom": 72, "magnetic_order": "none"}, "notes_on_the_results": {"notes": ["Aligned by the mean electrostatic potential, HSE06's valence-band top lies 0.77 eV below r²SCAN's, and its conduction-band bottom 0.25 eV above r²SCAN's, whose gap is 3.66 eV with the supercell's settings. Unless it is said below, a deep level stays put while those edges move, so its depth changes by that edge's shift.", "The level (0/−1) isn't settled, since if the localised hole comes out too deep, it comes out too near the valence band. The crossing (0/−2) doesn't depend on that, and lies 0.64 eV above the valence-band top. At the level (−1/−2) the hole is localised on a single O (one with 3 Ba and 2 Mg neighbours). Its energy is taken from the orbital that it empties, in the distorted cell with that orbital filled, since r²SCAN would spread it out, and moves with the valence-band top from r²SCAN to HSE06. No positive state was found to be stable in the gap (though the crossing (+2/0) lies only 0.21 eV inside the valence band).", "At a charge of −2, its 8 nearest O (at first 2.77 to 3.08 Å away) move about 0.15 Å outwards, and its 3 nearest Mg (at first 3.23 to 3.30 Å away) move about 0.1 Å inwards. At a charge of 0, one O atom nearby moves 1.0 Å, and then has 1 O at 1.53 Å, while one other O atom moves 1.0 Å. At a charge of −1 the defect has the localised hole. 77% of its orbital is on one O, with 6% on another O nearby. The first O's 2 bonds to Mg, of 1.96 to 1.99 Å, lengthen by 0.08 Å, and its 3 bonds to Ba, of 2.72 to 3.05 Å, lengthen by between 0.02 and 0.23 Å.", "At a charge of +2 it or the atoms near it can rearrange, but the best such structure that was found misses being stable by 0.43 eV where it comes nearest: one O atom nearby moves 2.1 Å, and then has 2 O at 1.48 to 1.50 Å.", "These energies put the crystal 72 meV per atom above its competing phases of other formulas, so it is taken as level with them, which narrows the chemical potentials' range or fixes them.", "At a charge of −1 the defect can capture an electron from the conduction-band bottom, which frees 3.47 eV. The atoms then move, by 2.7 amu^½ Å in mass-weighted distance, and give 0.89 eV to phonons, so the emission peaks at 2.58 eV. Of that relaxation, 0.40 eV is the correction for the cell's size, mostly for the ions' polarisation beyond it. The motion and its forces are only those within the cell. By the forces that set off that motion, the phonons' mean energy is 48 meV, and so the Huang–Rhys factor is 18. That makes the band 0.49 eV wide at half its height in the cold, and 0.57 eV at 300 K. The two states' parabolas cross 1.9 eV up, which is the classical barrier to capture without light. Any error in HSE06's gap passes into these energies. Stiff modes rule the phonons' mean energy, so the Huang–Rhys factor is a lower bound. In our tests in GaN, this method's emission peaks were 0.15 to 0.9 eV too low.", "With the Fermi level at the valence-band top, Mg on Ba's site and a distant vacancy of Mg together cost 1.3 eV less, so there this vacancy may turn into such a pair. By this method a hole also traps itself in the perfect crystal, by 0.39 eV, so no more than the rest of its depth binds it to the defect.", "These numbers aren't settled, and are only for information. Counted from the valence-band top, the runs put the level (0/−1) at 0.07 eV.", "O₂ is taken as no richer than at 1000 K and 1 bar, and all else is at 0 K. With the Fermi level less than 1.94 eV below the conduction-band bottom its energy is below zero, so it would form until it had pushed the Fermi level back. No growth is in equilibrium with so unstable a crystal. Its own atoms' chemical potentials are on average 0.07 eV higher than those that are used, and one element's may be many times that, which would shift the formation energies, but not the levels.", "Only the nearest neighbours are listed, so longer bonds may be left out. HSE06 often makes so wide a gap too narrow, by a few tenths of an eV or, in the widest, by over 2 eV, so levels may lie further from one edge or both than is given, and one just inside the true gap may be missed. The edges' error also passes into the formation energies of charged states, and of those with a shallow or localised carrier.", "The remaining notes are on the crystal's structure and ground state.", "The crystal's relaxation began in space group Pnma with 16 atoms in the primitive cell, and ended within 0.03 Å of the higher symmetry of space group Cmcm.", "Another structure of this formula, one from the Materials Project in space group P3_121, lies 17 meV per atom below the crystal."]}, "run_times": {"this_property": ["Our DFT code, r²SCAN single point (8 atoms, 80 k-points): 7 s on 4 vCPUs (Intel Xeon).", "Our DFT code, HSE06 single point with band energies (8 atoms, 48 k-points, bands at 1 k-point): 15 s on 16 vCPUs (Intel Xeon).", "Our DFT code, r²SCAN single point with band energies (8 atoms, 162 k-points, bands at 4 k-points): 9 s on 4 vCPUs (Intel Xeon).", "Our DFT code, r²SCAN DFPT Γ-point phonons, permittivity and Born charges with their ground state (8 atoms, 80 k-points, further k-points of its own for the field's response): 12 s on 16 vCPUs (AMD EPYC).", "pydefect, finite-size charge corrections, 27 runs: 1 to 3 s each on 4 vCPUs, summing to 62 s.", "Its runs, timed or not, include those on the perfect crystal, and any on an element, but not those behind its hull of competing phases."]}}